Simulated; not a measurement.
{"material": "amorphous Ga₀.₇Al₀.₃O₁.₀₉N₀.₂₇ on GaN", "family": "amorphous insulators on GaN and silicon carbide", "design": {"channel": "GaN", "host": "Ga", "guest": "Al", "share": 0.3, "nitrogen": 0.2}, "what": "one periodic stack of amorphous Ga₀.₇Al₀.₃O₁.₀₉N₀.₂₇ and GaN(0001), with two interfaces", "formula": "Al17Ga160H18N137O69", "method": "Quenched from the melt with the learned potential PET-MAD, and partly relaxed in r²SCAN with the channel's inner planes held. The barriers use this stack's line-up, HSE06 edges for the channel, and dielectric-dependent PBE0 edges for the vibrating glass. The channel is two mirrored halves, whose backs are capped with hydrogen and face each other across a gap.", "check_against_measurements": {"summary": "Barriers for holes were compared with 18 photoemission values from three groups, mostly of simple oxides on GaN. A change of insulator within one group's values was 0.63 eV off, against 1.03 eV for predicting no change, but among the metal oxides alone it was hardly better than predicting no change. Barriers for electrons failed the same check (1.6 eV off, no better than no change), and oxynitrides, the interface's own dipole and the other properties are unchecked.", "properties": {"barrier for holes": {"bar": "missed, with an error in a change of 0.63 eV, where 0.5 was allowed and predicting no change gives 1.03", "least_change_taken_as_resolved": "0.65 eV"}}, "failed": {"barrier for electrons": "an error in a change of 1.63 eV, against a bar of 0.50 and 1.60 for predicting no change"}}, "known_limit": "Against 12 measured cases on GaN and SiC, ten of this method's conduction edges were within about 0.8 eV, as often high as low. MgO's was about 3 eV too low, and that of an oxide of Al and Ti 1.5 eV too high. So a change in the barrier for electrons between insulators was no better than predicting none.", "caveats": ["By our own rule, a cell is partly crystallised if its cations' strongest Bragg peak is over half a perfect crystal's. Glassy ones have 0.15 to 0.4 of it, and some lie between.", "The hybrid's gaps of these glasses can miss those of real films by about 2 eV either way. Silica's is 9.9 eV against a measured 8.9 (Afanas'ev and Stesmans, 2000), and MgO's barriers on GaN are 2.3 eV for holes and 0.1 for electrons, against a measured 1.2 and 2.8 (Supardan and colleagues, 2019)."], "against_photoemission": "This very pair wasn't compared. In the check's Ga₂O₃ on GaN, the insulator's conduction edge over the channel's valence edge is 0.38 eV below one group's measured value, and the barrier for holes is within 0.1 eV of one group's measured value. Nitrogen moves the valence edge, and this design may miss by another amount.", "quench_ps": 13.8, "partly_crystallised": false, "strongest_bragg_peak_of_the_cations": 0.182, "barriers_ev": {"electrons": 0.847, "holes": 0.338}, "r2scan_gap_at_one_k_point_ev": 1.309, "largest_force_left_ev_angstrom": 0.024, "structure_from_learned_potential": {"lattice_angstrom": [[9.567, 5.524, 0.0], [-9.567, 5.524, 0.0], [0.0, 0.0, 47.695]], "sites_fractional": [["Ga", 1.0, 0.4978, 0.586], ["Ga", 0.1625, 0.8298, 0.5912], ["Ga", 0.9952, 0.9951, 0.5888], ["Ga", 0.1641, 0.3324, 0.5856], ["Ga", 0.3316, 0.6665, 0.5854], ["Ga", 0.3283, 0.1644, 0.5915], ["Ga", 0.4962, 0.4986, 0.5875], ["Ga", 0.6652, 0.8297, 0.5866], ["Ga", 0.4967, 0.9952, 0.5876], ["Ga", 0.6637, 0.3372, 0.5883], ["Ga", 0.8355, 0.6652, 0.5883], ["Ga", 0.8287, 0.1643, 0.5861], ["N", 0.1654, 0.6685, 0.5739], ["N", 0.3299, 0.999, 0.5766], ["N", 0.1639, 0.1621, 0.5752], ["N", 0.3321, 0.4997, 0.5734], ["N", 0.5003, 0.8319, 0.5736], ["N", 0.4922, 0.3294, 0.5753], ["N", 0.6666, 0.6616, 0.5748], ["N", 0.8308, 0.9976, 0.5741], ["N", 0.6616, 0.1671, 0.5755], ["N", 0.8322, 0.4986, 0.5746], ["N", 0.9995, 0.8318, 0.575], ["N", 0.9954, 0.3296, 0.5733], ["Ga", 0.1665, 0.668, 0.5335], ["Ga", 0.332, 1.0, 0.5349], ["Ga", 0.1668, 0.1653, 0.5342], ["Ga", 0.3336, 0.5001, 0.533], ["Ga", 0.5004, 0.8334, 0.5331], ["Ga", 0.498, 0.332, 0.5343], ["Ga", 0.6669, 0.6656, 0.5337], ["Ga", 0.8338, 0.9996, 0.5335], ["Ga", 0.6657, 0.1669, 0.5339], ["Ga", 0.833, 0.5, 0.5337], ["Ga", 0.0006, 0.8333, 0.5342], ["Ga", 0.9995, 0.333, 0.5329], ["N", 0.0, 0.5, 0.5204], ["N", 0.1667, 0.8333, 0.5204], ["N", 0.0, 0.0, 0.5204], ["N", 0.1667, 0.3333, 0.5204], ["N", 0.3333, 0.6667, 0.5204], ["N", 0.3333, 0.1667, 0.5204], ["N", 0.5, 0.5, 0.5204], ["N", 0.6667, 0.8333, 0.5204], ["N", 0.5, 0.0, 0.5204], ["N", 0.6667, 0.3333, 0.5204], ["N", 0.8333, 0.6667, 0.5204], ["N", 0.8333, 0.1667, 0.5204], ["Ga", 0.0, 0.5, 0.4794], ["Ga", 0.1667, 0.8333, 0.4794], ["Ga", 0.0, 0.0, 0.4794], ["Ga", 0.1667, 0.3333, 0.4794], ["Ga", 0.3333, 0.6667, 0.4794], ["Ga", 0.3333, 0.1667, 0.4794], ["Ga", 0.5, 0.5, 0.4794], ["Ga", 0.6667, 0.8333, 0.4794], ["Ga", 0.5, 0.0, 0.4794], ["Ga", 0.6667, 0.3333, 0.4794], ["Ga", 0.8333, 0.6667, 0.4794], ["Ga", 0.8333, 0.1667, 0.4794], ["N", 0.1667, 0.6667, 0.4659], ["N", 0.3333, 1.0, 0.4659], ["N", 0.1667, 0.1667, 0.4659], ["N", 0.3333, 0.5, 0.4659], ["N", 0.5, 0.8333, 0.4659], ["N", 0.5, 0.3333, 0.4659], ["N", 0.6667, 0.6667, 0.4659], ["N", 0.8333, 1.0, 0.4659], ["N", 0.6667, 0.1667, 0.4659], ["N", 0.8333, 0.5, 0.4659], ["N", 0.0, 0.8333, 0.4659], ["N", 1.0, 0.3333, 0.4659], ["Ga", 0.1667, 0.6667, 0.4249], ["Ga", 0.3333, 1.0, 0.4249], ["Ga", 0.1667, 0.1667, 0.4249], ["Ga", 0.3333, 0.5, 0.4249], ["Ga", 0.5, 0.8333, 0.4249], ["Ga", 0.5, 0.3333, 0.4249], ["Ga", 0.6667, 0.6667, 0.4249], ["Ga", 0.8333, 1.0, 0.4249], ["Ga", 0.6667, 0.1667, 0.4249], ["Ga", 0.8333, 0.5, 0.4249], ["Ga", 0.0, 0.8333, 0.4249], ["Ga", 1.0, 0.3333, 0.4249], ["N", 0.0, 0.5, 0.4115], ["N", 0.1667, 0.8333, 0.4115], ["N", 0.0, 0.0, 0.4115], ["N", 0.1667, 0.3333, 0.4115], ["N", 0.3333, 0.6667, 0.4115], ["N", 0.3333, 0.1667, 0.4115], ["N", 0.5, 0.5, 0.4115], ["N", 0.6667, 0.8333, 0.4115], ["N", 0.5, 0.0, 0.4115], ["N", 0.6667, 0.3333, 0.4115], ["N", 0.8333, 0.6667, 0.4115], ["N", 0.8333, 0.1667, 0.4115], ["Ga", 0.0, 0.5, 0.3705], ["Ga", 0.1667, 0.8333, 0.3705], ["Ga", 0.0, 0.0, 0.3705], ["Ga", 0.1667, 0.3333, 0.3705], ["Ga", 0.3333, 0.6667, 0.3705], ["Ga", 0.3333, 0.1667, 0.3705], ["Ga", 0.5, 0.5, 0.3705], ["Ga", 0.6667, 0.8333, 0.3705], ["Ga", 0.5, 0.0, 0.3705], ["Ga", 0.6667, 0.3333, 0.3705], ["Ga", 0.8333, 0.6667, 0.3705], ["Ga", 0.8333, 0.1667, 0.3705], ["N", 0.1667, 0.6667, 0.357], ["N", 0.3333, 1.0, 0.357], ["N", 0.1667, 0.1667, 0.357], ["N", 0.3333, 0.5, 0.357], ["N", 0.5, 0.8333, 0.357], ["N", 0.5, 0.3333, 0.357], ["N", 0.6667, 0.6667, 0.357], ["N", 0.8333, 1.0, 0.357], ["N", 0.6667, 0.1667, 0.357], ["N", 0.8333, 0.5, 0.357], ["N", 0.0, 0.8333, 0.357], ["N", 1.0, 0.3333, 0.357], ["H", 0.3333, 1.0, 0.3356], ["H", 0.1667, 0.1667, 0.3356], ["H", 0.3333, 0.5, 0.3356], ["H", 0.5, 0.8333, 0.3356], ["H", 0.6667, 0.6667, 0.3356], ["H", 0.6667, 0.1667, 0.3356], ["H", 0.8333, 0.5, 0.3356], ["H", 0.0, 0.8333, 0.3356], ["H", 1.0, 0.3333, 0.3356], ["Ga", 0.9961, 0.5, 0.0025], ["Ga", 0.1635, 0.8396, 0.996], ["Ga", 0.0077, 0.0108, 0.9983], ["Ga", 0.1646, 0.3368, 0.0011], ["Ga", 0.3351, 0.6691, 0.002], ["Ga", 0.3366, 0.1754, 0.9994], ["Ga", 0.5047, 0.4967, 0.0008], ["Ga", 0.6677, 0.8322, 0.0022], ["Ga", 0.502, 0.9978, 0.0003], ["Ga", 0.6671, 0.3232, 0.9962], ["Ga", 0.837, 0.6654, 0.0032], ["Ga", 0.837, 0.1698, 0.0018], ["N", 0.1657, 0.6736, 0.0119], ["N", 0.3319, 0.0016, 0.0102], ["N", 0.1702, 0.173, 0.0139], ["N", 0.3366, 0.5001, 0.013], ["N", 0.5015, 0.8331, 0.0151], ["N", 0.5059, 0.3317, 0.0135], ["N", 0.669, 0.6659, 0.0144], ["N", 0.8375, 0.001, 0.0128], ["N", 0.667, 0.1629, 0.0141], ["N", 0.8269, 0.4935, 0.0141], ["N", 0.0031, 0.8402, 0.0126], ["N", 0.0017, 0.3372, 0.0151], ["Ga", 0.1665, 0.6686, 0.054], ["Ga", 0.3328, 0.0001, 0.0533], ["Ga", 0.1673, 0.1674, 0.0545], ["Ga", 0.334, 0.4996, 0.0544], ["Ga", 0.5005, 0.8338, 0.0553], ["Ga", 0.5016, 0.3328, 0.0541], ["Ga", 0.6665, 0.6661, 0.0551], ["Ga", 0.8346, 0.0003, 0.0543], ["Ga", 0.6666, 0.1671, 0.0544], ["Ga", 0.831, 0.4975, 0.0547], ["Ga", 0.0016, 0.8354, 0.0541], ["Ga", 0.0004, 0.3337, 0.0554], ["N", 0.0, 0.5, 0.0679], ["N", 0.1667, 0.8333, 0.0679], ["N", 0.0, 0.0, 0.0679], ["N", 0.1667, 0.3333, 0.0679], ["N", 0.3333, 0.6667, 0.0679], ["N", 0.3333, 0.1667, 0.0679], ["N", 0.5, 0.5, 0.0679], ["N", 0.6667, 0.8333, 0.0679], ["N", 0.5, 0.0, 0.0679], ["N", 0.6667, 0.3333, 0.0679], ["N", 0.8333, 0.6667, 0.0679], ["N", 0.8333, 0.1667, 0.0679], ["Ga", 0.0, 0.5, 0.1089], ["Ga", 0.1667, 0.8333, 0.1089], ["Ga", 0.0, 0.0, 0.1089], ["Ga", 0.1667, 0.3333, 0.1089], ["Ga", 0.3333, 0.6667, 0.1089], ["Ga", 0.3333, 0.1667, 0.1089], ["Ga", 0.5, 0.5, 0.1089], ["Ga", 0.6667, 0.8333, 0.1089], ["Ga", 0.5, 0.0, 0.1089], ["Ga", 0.6667, 0.3333, 0.1089], ["Ga", 0.8333, 0.6667, 0.1089], ["Ga", 0.8333, 0.1667, 0.1089], ["N", 0.1667, 0.6667, 0.1223], ["N", 0.3333, 1.0, 0.1223], ["N", 0.1667, 0.1667, 0.1223], ["N", 0.3333, 0.5, 0.1223], ["N", 0.5, 0.8333, 0.1223], ["N", 0.5, 0.3333, 0.1223], ["N", 0.6667, 0.6667, 0.1223], ["N", 0.8333, 1.0, 0.1223], ["N", 0.6667, 0.1667, 0.1223], ["N", 0.8333, 0.5, 0.1223], ["N", 0.0, 0.8333, 0.1223], ["N", 1.0, 0.3333, 0.1223], ["Ga", 0.1667, 0.6667, 0.1634], ["Ga", 0.3333, 1.0, 0.1634], ["Ga", 0.1667, 0.1667, 0.1634], ["Ga", 0.3333, 0.5, 0.1634], ["Ga", 0.5, 0.8333, 0.1634], ["Ga", 0.5, 0.3333, 0.1634], ["Ga", 0.6667, 0.6667, 0.1634], ["Ga", 0.8333, 1.0, 0.1634], ["Ga", 0.6667, 0.1667, 0.1634], ["Ga", 0.8333, 0.5, 0.1634], ["Ga", 0.0, 0.8333, 0.1634], ["Ga", 1.0, 0.3333, 0.1634], ["N", 0.0, 0.5, 0.1768], ["N", 0.1667, 0.8333, 0.1768], ["N", 0.0, 0.0, 0.1768], ["N", 0.1667, 0.3333, 0.1768], ["N", 0.3333, 0.6667, 0.1768], ["N", 0.3333, 0.1667, 0.1768], ["N", 0.5, 0.5, 0.1768], ["N", 0.6667, 0.8333, 0.1768], ["N", 0.5, 0.0, 0.1768], ["N", 0.6667, 0.3333, 0.1768], ["N", 0.8333, 0.6667, 0.1768], ["N", 0.8333, 0.1667, 0.1768], ["Ga", 0.0, 0.5, 0.2178], ["Ga", 0.1667, 0.8333, 0.2178], ["Ga", 0.0, 0.0, 0.2178], ["Ga", 0.1667, 0.3333, 0.2178], ["Ga", 0.3333, 0.6667, 0.2178], ["Ga", 0.3333, 0.1667, 0.2178], ["Ga", 0.5, 0.5, 0.2178], ["Ga", 0.6667, 0.8333, 0.2178], ["Ga", 0.5, 0.0, 0.2178], ["Ga", 0.6667, 0.3333, 0.2178], ["Ga", 0.8333, 0.6667, 0.2178], ["Ga", 0.8333, 0.1667, 0.2178], ["N", 0.1667, 0.6667, 0.2312], ["N", 0.3333, 1.0, 0.2312], ["N", 0.1667, 0.1667, 0.2312], ["N", 0.3333, 0.5, 0.2312], ["N", 0.5, 0.8333, 0.2312], ["N", 0.5, 0.3333, 0.2312], ["N", 0.6667, 0.6667, 0.2312], ["N", 0.8333, 1.0, 0.2312], ["N", 0.6667, 0.1667, 0.2312], ["N", 0.8333, 0.5, 0.2312], ["N", 0.0, 0.8333, 0.2312], ["N", 1.0, 0.3333, 0.2312], ["H", 0.3333, 1.0, 0.2526], ["H", 0.1667, 0.1667, 0.2526], ["H", 0.3333, 0.5, 0.2526], ["H", 0.5, 0.8333, 0.2526], ["H", 0.6667, 0.6667, 0.2526], ["H", 0.6667, 0.1667, 0.2526], ["H", 0.8333, 0.5, 0.2526], ["H", 0.0, 0.8333, 0.2526], ["H", 1.0, 0.3333, 0.2526], ["O", 0.642, 0.9242, 0.7647], ["Ga", 0.669, 0.0491, 0.6478], ["Ga", 0.1457, 0.9799, 0.6481], ["N", 0.1568, 0.3354, 0.6251], ["O", 0.438, 0.6411, 0.7675], ["Ga", 0.9243, 0.4323, 0.7841], ["Al", 0.9916, 0.3562, 0.9443], ["Al", 0.9453, 0.7694, 0.7796], ["O", 0.9502, 0.6046, 0.7675], ["O", 0.8554, 0.6719, 0.6282], ["N", 0.1057, 0.4382, 0.866], ["O", 0.8879, 0.9033, 0.7754], ["O", 0.1048, 0.8728, 0.7542], ["Ga", 0.5231, 0.6656, 0.6485], ["N", 0.3214, 0.297, 0.8489], ["Ga", 0.1053, 0.5816, 0.891], ["O", 0.8248, 0.4301, 0.8156], ["Al", 0.9648, 0.2606, 0.8785], ["Ga", 0.1258, 0.6919, 0.7522], ["O", 0.0212, 0.1359, 0.8718], ["O", 0.4118, 0.3899, 0.7899], ["N", 0.9866, 0.9927, 0.6295], ["Al", 0.3411, 0.8241, 0.6447], ["O", 0.6523, 0.7963, 0.9636], ["Ga", 0.6925, 0.6613, 0.9502], ["Ga", 0.7023, 0.5241, 0.6534], ["O", 0.3122, 0.4157, 0.9236], ["O", 0.7767, 0.2861, 0.7179], ["O", 0.521, 0.2141, 0.8491], ["Ga", 0.3594, 0.2488, 0.8129], ["O", 0.3065, 0.4716, 0.6708], ["O", 0.1406, 0.344, 0.9617], ["Ga", 0.7416, 0.8691, 0.908], ["N", 0.6909, 0.6724, 0.9112], ["O", 0.3362, 0.3771, 0.727], ["Ga", 0.7393, 0.3407, 0.6859], ["O", 0.1296, 0.5242, 0.9259], ["O", 0.3311, 0.6582, 0.7189], ["O", 0.6233, 0.776, 0.7216], ["Ga", 0.3046, 0.4737, 0.8523], ["O", 0.6293, 0.13, 0.8121], ["Al", 0.518, 0.8211, 0.9453], ["Ga", 0.9119, 0.2576, 0.7316], ["Ga", 0.314, 0.3429, 0.644], ["Ga", 0.2013, 0.1598, 0.8751], ["O", 0.9367, 0.9092, 0.9104], ["O", 0.8055, 0.2014, 0.858], ["O", 0.301, 0.8953, 0.8346], ["O", 0.8255, 0.1515, 0.6254], ["O", 0.7721, 0.9218, 0.8706], ["O", 0.0262, 0.218, 0.6758], ["Ga", 0.9961, 0.1706, 0.639], ["O", 0.4721, 0.7825, 0.6674], ["O", 0.0179, 0.5054, 0.6242], ["O", 0.5975, 0.5127, 0.7323], ["N", 0.7226, 0.4723, 0.8617], ["O", 0.8904, 0.7592, 0.86], ["Ga", 0.2507, 0.9263, 0.7841], ["O", 0.3558, 0.6818, 0.964], ["Ga", 0.9547, 0.0505, 0.6922], ["O", 0.3295, 0.9061, 0.6784], ["Ga", 0.1791, 0.5037, 0.642], ["O", 0.6565, 0.9621, 0.9227], ["N", 0.6857, 0.6773, 0.6707], ["Al", 0.4664, 0.7963, 0.7465], ["O", 0.9704, 0.49, 0.964], ["O", 0.4804, 0.5412, 0.8683], ["O", 0.4477, 0.6848, 0.9183], ["N", 0.1633, 0.8232, 0.6318], ["Ga", 0.7195, 0.0803, 0.7875], ["O", 0.1584, 0.6275, 0.6658], ["O", 0.1991, 0.1266, 0.9143], ["N", 0.3088, 0.7961, 0.7691], ["O", 0.3308, 0.6683, 0.6245], ["O", 0.1235, 0.9767, 0.862], ["Ga", 0.8249, 0.8276, 0.6462], ["Ga", 0.683, 0.128, 0.9452], ["Ga", 0.4771, 0.0576, 0.7], ["Ga", 0.7788, 0.831, 0.8081], ["O", 0.0819, 0.4083, 0.7259], ["O", 0.5251, 0.9706, 0.9628], ["Ga", 0.106, 0.5336, 0.8322], ["Ga", 0.4745, 0.337, 0.7123], ["O", 0.4769, 0.5008, 0.6273], ["Ga", 0.8061, 0.6215, 0.8886], ["O", 0.4956, 0.9648, 0.6263], ["O", 0.3704, 0.0975, 0.8007], ["O", 0.8536, 0.1983, 0.9638], ["N", 0.0433, 0.9452, 0.6836], ["N", 0.6408, 0.2711, 0.9571], ["Al", 0.2922, 0.5563, 0.9365], ["O", 0.9185, 0.2699, 0.9128], ["O", 0.8483, 0.6665, 0.9639], ["O", 0.5334, 0.9554, 0.8538], ["O", 0.9555, 0.6128, 0.907], ["O", 0.8534, 0.2451, 0.7702], ["O", 0.8521, 0.7779, 0.7263], ["O", 0.6491, 0.3655, 0.626], ["Al", 0.8406, 0.5941, 0.8332], ["O", 0.3433, 0.2292, 0.9618], ["O", 0.7625, 0.9816, 0.8171], ["O", 0.0865, 0.8562, 0.8055], ["Al", 0.6902, 0.6629, 0.7104], ["Ga", 0.4913, 0.5423, 0.9065], ["O", 0.1186, 0.8369, 0.9535], ["Al", 0.947, 0.9368, 0.8722], ["O", 0.8612, 0.52, 0.669], ["Al", 0.0101, 0.633, 0.6461], ["O", 0.5457, 0.4941, 0.9623], ["O", 0.0949, 0.7124, 0.7146], ["Ga", 0.5078, 0.2287, 0.6498], ["N", 0.3214, 0.1708, 0.6351], ["Al", 0.0795, 0.9646, 0.9339], ["Ga", 0.246, 0.4599, 0.7092], ["O", 0.0292, 0.6484, 0.8429], ["Ga", 0.4517, 0.4856, 0.7579], ["O", 0.6662, 0.81, 0.6251], ["Al", 0.5956, 0.8685, 0.6944], ["O", 0.517, 0.9327, 0.718], ["Ga", 0.0404, 0.8491, 0.7161], ["N", 0.5727, 0.3734, 0.6784], ["N", 0.6089, 0.1528, 0.6693], ["O", 0.0617, 0.0617, 0.9609], ["Ga", 0.5195, 0.3234, 0.9429], ["O", 0.4186, 0.1555, 0.7204], ["Ga", 0.9883, 0.6448, 0.9449], ["Ga", 0.7198, 0.3035, 0.8439], ["N", 0.1081, 0.4939, 0.7942], ["Ga", 0.5219, 0.38, 0.8661], ["Ga", 0.2512, 0.7336, 0.6968], ["Al", 0.2146, 0.2478, 0.9425], ["O", 0.8915, 0.0741, 0.7265], ["Ga", 0.2983, 0.6352, 0.7918], ["Al", 0.4665, 0.054, 0.8304], ["N", 0.3223, 0.6345, 0.832], ["O", 0.5111, 0.3711, 0.9063], ["Ga", 0.3655, 0.7887, 0.8556], ["N", 0.7945, 0.677, 0.8051], ["Ga", 0.787, 0.905, 0.7456], ["Al", 0.712, 0.0169, 0.8505], ["O", 0.7492, 0.9735, 0.6743], ["O", 0.2503, 0.7551, 0.8851], ["Al", 0.1201, 0.8383, 0.8417]]}, "structure_after_r2scan": {"lattice_angstrom": [[9.567, 5.524, 0.0], [-9.567, 5.524, 0.0], [0.0, 0.0, 47.695]], "sites_fractional": [["Ga", 0.9991, 0.4985, 0.5864], ["Ga", 0.1615, 0.8306, 0.5916], ["Ga", 0.9946, 0.9961, 0.5892], ["Ga", 0.1632, 0.3331, 0.586], ["Ga", 0.3307, 0.6669, 0.5859], ["Ga", 0.3279, 0.1656, 0.5919], ["Ga", 0.4956, 0.4997, 0.5879], ["Ga", 0.6643, 0.8306, 0.5868], ["Ga", 0.4958, 0.9955, 0.588], ["Ga", 0.663, 0.338, 0.5885], ["Ga", 0.8344, 0.666, 0.5884], ["Ga", 0.8276, 0.1648, 0.5865], ["N", 0.1647, 0.6692, 0.5741], ["N", 0.3294, 1.0, 0.5768], ["N", 0.1635, 0.1631, 0.5754], ["N", 0.3313, 0.5004, 0.5736], ["N", 0.4993, 0.8324, 0.5737], ["N", 0.4917, 0.3307, 0.5754], ["N", 0.6656, 0.6625, 0.5749], ["N", 0.8302, 0.9984, 0.5742], ["N", 0.6607, 0.1675, 0.5757], ["N", 0.8316, 0.4994, 0.5747], ["N", 0.9986, 0.8327, 0.5751], ["N", 0.9944, 0.3302, 0.5735], ["Ga", 0.1665, 0.6681, 0.5337], ["Ga", 0.3319, 0.0001, 0.5351], ["Ga", 0.1668, 0.1654, 0.5344], ["Ga", 0.3335, 0.5002, 0.5332], ["Ga", 0.5002, 0.8335, 0.5333], ["Ga", 0.4978, 0.3322, 0.5344], ["Ga", 0.6668, 0.6657, 0.5339], ["Ga", 0.8337, 0.9998, 0.5336], ["Ga", 0.6655, 0.1669, 0.5341], ["Ga", 0.833, 0.5002, 0.5338], ["Ga", 0.0005, 0.8334, 0.5344], ["Ga", 0.9994, 0.3331, 0.5331], ["N", 0.0, 0.5, 0.5204], ["N", 0.1667, 0.8333, 0.5204], ["N", 0.0, 0.0, 0.5204], ["N", 0.1667, 0.3333, 0.5204], ["N", 0.3333, 0.6667, 0.5204], ["N", 0.3333, 0.1667, 0.5204], ["N", 0.5, 0.5, 0.5204], ["N", 0.6667, 0.8333, 0.5204], ["N", 0.5, 0.0, 0.5204], ["N", 0.6667, 0.3333, 0.5204], ["N", 0.8333, 0.6667, 0.5204], ["N", 0.8333, 0.1667, 0.5204], ["Ga", 0.0, 0.5, 0.4794], ["Ga", 0.1667, 0.8333, 0.4794], ["Ga", 0.0, 0.0, 0.4794], ["Ga", 0.1667, 0.3333, 0.4794], ["Ga", 0.3333, 0.6667, 0.4794], ["Ga", 0.3333, 0.1667, 0.4794], ["Ga", 0.5, 0.5, 0.4794], ["Ga", 0.6667, 0.8333, 0.4794], ["Ga", 0.5, 0.0, 0.4794], ["Ga", 0.6667, 0.3333, 0.4794], ["Ga", 0.8333, 0.6667, 0.4794], ["Ga", 0.8333, 0.1667, 0.4794], ["N", 0.1667, 0.6667, 0.4659], ["N", 0.3333, 1.0, 0.4659], ["N", 0.1667, 0.1667, 0.4659], ["N", 0.3333, 0.5, 0.4659], ["N", 0.5, 0.8333, 0.4659], ["N", 0.5, 0.3333, 0.4659], ["N", 0.6667, 0.6667, 0.4659], ["N", 0.8333, 1.0, 0.4659], ["N", 0.6667, 0.1667, 0.4659], ["N", 0.8333, 0.5, 0.4659], ["N", 0.0, 0.8333, 0.4659], ["N", 1.0, 0.3333, 0.4659], ["Ga", 0.1667, 0.6667, 0.4249], ["Ga", 0.3333, 1.0, 0.4249], ["Ga", 0.1667, 0.1667, 0.4249], ["Ga", 0.3333, 0.5, 0.4249], ["Ga", 0.5, 0.8333, 0.4249], ["Ga", 0.5, 0.3333, 0.4249], ["Ga", 0.6667, 0.6667, 0.4249], ["Ga", 0.8333, 1.0, 0.4249], ["Ga", 0.6667, 0.1667, 0.4249], ["Ga", 0.8333, 0.5, 0.4249], ["Ga", 0.0, 0.8333, 0.4249], ["Ga", 1.0, 0.3333, 0.4249], ["N", 0.0, 0.5, 0.4115], ["N", 0.1667, 0.8333, 0.4115], ["N", 0.0, 0.0, 0.4115], ["N", 0.1667, 0.3333, 0.4115], ["N", 0.3333, 0.6667, 0.4115], ["N", 0.3333, 0.1667, 0.4115], ["N", 0.5, 0.5, 0.4115], ["N", 0.6667, 0.8333, 0.4115], ["N", 0.5, 0.0, 0.4115], ["N", 0.6667, 0.3333, 0.4115], ["N", 0.8333, 0.6667, 0.4115], ["N", 0.8333, 0.1667, 0.4115], ["Ga", 0.0, 0.5, 0.3705], ["Ga", 0.1667, 0.8333, 0.3705], ["Ga", 0.0, 0.0, 0.3705], ["Ga", 0.1667, 0.3333, 0.3705], ["Ga", 0.3333, 0.6667, 0.3705], ["Ga", 0.3333, 0.1667, 0.3705], ["Ga", 0.5, 0.5, 0.3705], ["Ga", 0.6667, 0.8333, 0.3705], ["Ga", 0.5, 0.0, 0.3705], ["Ga", 0.6667, 0.3333, 0.3705], ["Ga", 0.8333, 0.6667, 0.3705], ["Ga", 0.8333, 0.1667, 0.3705], ["N", 0.1667, 0.6667, 0.357], ["N", 0.3333, 1.0, 0.357], ["N", 0.1667, 0.1667, 0.357], ["N", 0.3333, 0.5, 0.357], ["N", 0.5, 0.8333, 0.357], ["N", 0.5, 0.3333, 0.357], ["N", 0.6667, 0.6667, 0.357], ["N", 0.8333, 1.0, 0.357], ["N", 0.6667, 0.1667, 0.357], ["N", 0.8333, 0.5, 0.357], ["N", 0.0, 0.8333, 0.357], ["N", 1.0, 0.3333, 0.357], ["H", 0.3333, 1.0, 0.3356], ["H", 0.1667, 0.1667, 0.3356], ["H", 0.3333, 0.5, 0.3356], ["H", 0.5, 0.8333, 0.3356], ["H", 0.6667, 0.6667, 0.3356], ["H", 0.6667, 0.1667, 0.3356], ["H", 0.8333, 0.5, 0.3356], ["H", 0.0, 0.8333, 0.3356], ["H", 1.0, 0.3333, 0.3356], ["Ga", 0.9978, 0.4996, 0.0025], ["Ga", 0.1654, 0.8395, 0.9959], ["Ga", 0.0094, 0.01, 0.9987], ["Ga", 0.1659, 0.3362, 0.001], ["Ga", 0.3374, 0.6693, 0.0015], ["Ga", 0.3379, 0.176, 0.9995], ["Ga", 0.5072, 0.4966, 0.0005], ["Ga", 0.6691, 0.8318, 0.0019], ["Ga", 0.5045, 0.9985, 0.9999], ["Ga", 0.6683, 0.3227, 0.996], ["Ga", 0.8388, 0.6654, 0.003], ["Ga", 0.8386, 0.1699, 0.0018], ["N", 0.1681, 0.6734, 0.0119], ["N", 0.3341, 0.002, 0.0102], ["N", 0.1719, 0.1734, 0.0143], ["N", 0.3386, 0.5003, 0.0128], ["N", 0.5034, 0.8333, 0.0149], ["N", 0.5079, 0.332, 0.0137], ["N", 0.6709, 0.666, 0.0144], ["N", 0.8386, 0.0008, 0.0128], ["N", 0.6687, 0.1632, 0.0141], ["N", 0.8289, 0.4939, 0.0141], ["N", 0.0051, 0.8397, 0.0128], ["N", 0.0037, 0.3373, 0.0152], ["Ga", 0.1669, 0.6687, 0.0538], ["Ga", 0.333, 0.0, 0.0531], ["Ga", 0.1676, 0.1677, 0.0546], ["Ga", 0.3342, 0.4996, 0.0542], ["Ga", 0.5007, 0.834, 0.055], ["Ga", 0.5019, 0.3329, 0.0541], ["Ga", 0.6667, 0.6662, 0.055], ["Ga", 0.8346, 0.0003, 0.0542], ["Ga", 0.6666, 0.1671, 0.0543], ["Ga", 0.831, 0.4975, 0.0546], ["Ga", 0.0018, 0.8352, 0.054], ["Ga", 0.0006, 0.3337, 0.0554], ["N", 0.0, 0.5, 0.0679], ["N", 0.1667, 0.8333, 0.0679], ["N", 0.0, 0.0, 0.0679], ["N", 0.1667, 0.3333, 0.0679], ["N", 0.3333, 0.6667, 0.0679], ["N", 0.3333, 0.1667, 0.0679], ["N", 0.5, 0.5, 0.0679], ["N", 0.6667, 0.8333, 0.0679], ["N", 0.5, 0.0, 0.0679], ["N", 0.6667, 0.3333, 0.0679], ["N", 0.8333, 0.6667, 0.0679], ["N", 0.8333, 0.1667, 0.0679], ["Ga", 0.0, 0.5, 0.1089], ["Ga", 0.1667, 0.8333, 0.1089], ["Ga", 0.0, 0.0, 0.1089], ["Ga", 0.1667, 0.3333, 0.1089], ["Ga", 0.3333, 0.6667, 0.1089], ["Ga", 0.3333, 0.1667, 0.1089], ["Ga", 0.5, 0.5, 0.1089], ["Ga", 0.6667, 0.8333, 0.1089], ["Ga", 0.5, 0.0, 0.1089], ["Ga", 0.6667, 0.3333, 0.1089], ["Ga", 0.8333, 0.6667, 0.1089], ["Ga", 0.8333, 0.1667, 0.1089], ["N", 0.1667, 0.6667, 0.1223], ["N", 0.3333, 1.0, 0.1223], ["N", 0.1667, 0.1667, 0.1223], ["N", 0.3333, 0.5, 0.1223], ["N", 0.5, 0.8333, 0.1223], ["N", 0.5, 0.3333, 0.1223], ["N", 0.6667, 0.6667, 0.1223], ["N", 0.8333, 1.0, 0.1223], ["N", 0.6667, 0.1667, 0.1223], ["N", 0.8333, 0.5, 0.1223], ["N", 0.0, 0.8333, 0.1223], ["N", 1.0, 0.3333, 0.1223], ["Ga", 0.1667, 0.6667, 0.1634], ["Ga", 0.3333, 1.0, 0.1634], ["Ga", 0.1667, 0.1667, 0.1634], ["Ga", 0.3333, 0.5, 0.1634], ["Ga", 0.5, 0.8333, 0.1634], ["Ga", 0.5, 0.3333, 0.1634], ["Ga", 0.6667, 0.6667, 0.1634], ["Ga", 0.8333, 1.0, 0.1634], ["Ga", 0.6667, 0.1667, 0.1634], ["Ga", 0.8333, 0.5, 0.1634], ["Ga", 0.0, 0.8333, 0.1634], ["Ga", 1.0, 0.3333, 0.1634], ["N", 0.0, 0.5, 0.1768], ["N", 0.1667, 0.8333, 0.1768], ["N", 0.0, 0.0, 0.1768], ["N", 0.1667, 0.3333, 0.1768], ["N", 0.3333, 0.6667, 0.1768], ["N", 0.3333, 0.1667, 0.1768], ["N", 0.5, 0.5, 0.1768], ["N", 0.6667, 0.8333, 0.1768], ["N", 0.5, 0.0, 0.1768], ["N", 0.6667, 0.3333, 0.1768], ["N", 0.8333, 0.6667, 0.1768], ["N", 0.8333, 0.1667, 0.1768], ["Ga", 0.0, 0.5, 0.2178], ["Ga", 0.1667, 0.8333, 0.2178], ["Ga", 0.0, 0.0, 0.2178], ["Ga", 0.1667, 0.3333, 0.2178], ["Ga", 0.3333, 0.6667, 0.2178], ["Ga", 0.3333, 0.1667, 0.2178], ["Ga", 0.5, 0.5, 0.2178], ["Ga", 0.6667, 0.8333, 0.2178], ["Ga", 0.5, 0.0, 0.2178], ["Ga", 0.6667, 0.3333, 0.2178], ["Ga", 0.8333, 0.6667, 0.2178], ["Ga", 0.8333, 0.1667, 0.2178], ["N", 0.1667, 0.6667, 0.2312], ["N", 0.3333, 1.0, 0.2312], ["N", 0.1667, 0.1667, 0.2312], ["N", 0.3333, 0.5, 0.2312], ["N", 0.5, 0.8333, 0.2312], ["N", 0.5, 0.3333, 0.2312], ["N", 0.6667, 0.6667, 0.2312], ["N", 0.8333, 1.0, 0.2312], ["N", 0.6667, 0.1667, 0.2312], ["N", 0.8333, 0.5, 0.2312], ["N", 0.0, 0.8333, 0.2312], ["N", 1.0, 0.3333, 0.2312], ["H", 0.3333, 1.0, 0.2526], ["H", 0.1667, 0.1667, 0.2526], ["H", 0.3333, 0.5, 0.2526], ["H", 0.5, 0.8333, 0.2526], ["H", 0.6667, 0.6667, 0.2526], ["H", 0.6667, 0.1667, 0.2526], ["H", 0.8333, 0.5, 0.2526], ["H", 0.0, 0.8333, 0.2526], ["H", 1.0, 0.3333, 0.2526], ["O", 0.6356, 0.9211, 0.7651], ["Ga", 0.6677, 0.0513, 0.6484], ["Ga", 0.1447, 0.981, 0.6489], ["N", 0.1554, 0.3364, 0.6255], ["O", 0.435, 0.6391, 0.7678], ["Ga", 0.9257, 0.4256, 0.7841], ["Al", 0.996, 0.3579, 0.9444], ["Al", 0.9463, 0.77, 0.7823], ["O", 0.9524, 0.6015, 0.7701], ["O", 0.8527, 0.6735, 0.6281], ["N", 0.1069, 0.4326, 0.8671], ["O", 0.8788, 0.8958, 0.7768], ["O", 0.0935, 0.8666, 0.7562], ["Ga", 0.5239, 0.6698, 0.6489], ["N", 0.3251, 0.2973, 0.8489], ["Ga", 0.0951, 0.5741, 0.8901], ["O", 0.813, 0.411, 0.8146], ["Al", 0.9661, 0.2556, 0.8791], ["Ga", 0.1234, 0.7037, 0.753], ["O", 0.0277, 0.1351, 0.873], ["O", 0.4123, 0.3887, 0.7896], ["N", 0.9863, 0.9941, 0.6298], ["Al", 0.3394, 0.8247, 0.6454], ["O", 0.6551, 0.7945, 0.9633], ["Ga", 0.6981, 0.6612, 0.9496], ["Ga", 0.7022, 0.5269, 0.6537], ["O", 0.3192, 0.4237, 0.9244], ["O", 0.7759, 0.2907, 0.7186], ["O", 0.5223, 0.2046, 0.8536], ["Ga", 0.3546, 0.2475, 0.8125], ["O", 0.3022, 0.471, 0.6713], ["O", 0.1408, 0.3421, 0.9617], ["Ga", 0.7483, 0.869, 0.9079], ["N", 0.6949, 0.6723, 0.9108], ["O", 0.3354, 0.3801, 0.727], ["Ga", 0.7376, 0.3431, 0.6865], ["O", 0.1345, 0.5313, 0.9255], ["O", 0.3258, 0.6584, 0.7196], ["O", 0.6156, 0.7747, 0.722], ["Ga", 0.3081, 0.4704, 0.8524], ["O", 0.6262, 0.1214, 0.8147], ["Al", 0.5255, 0.8254, 0.9448], ["Ga", 0.906, 0.2534, 0.7322], ["Ga", 0.3133, 0.3451, 0.6443], ["Ga", 0.2096, 0.1615, 0.8758], ["O", 0.9417, 0.9108, 0.9115], ["O", 0.8055, 0.1924, 0.8591], ["O", 0.3009, 0.8872, 0.8324], ["O", 0.824, 0.1513, 0.6257], ["O", 0.7795, 0.9185, 0.8705], ["O", 0.0197, 0.2172, 0.6762], ["Ga", 0.9953, 0.1717, 0.6395], ["O", 0.4697, 0.7838, 0.6678], ["O", 0.018, 0.508, 0.6245], ["O", 0.5975, 0.5149, 0.7322], ["N", 0.7232, 0.4683, 0.8613], ["O", 0.9172, 0.7651, 0.8623], ["Ga", 0.2523, 0.9108, 0.7923], ["O", 0.3625, 0.6848, 0.9636], ["Ga", 0.9479, 0.0492, 0.6926], ["O", 0.3275, 0.908, 0.6786], ["Ga", 0.1783, 0.5045, 0.6428], ["O", 0.6659, 0.9655, 0.9227], ["N", 0.6844, 0.6796, 0.6707], ["Al", 0.4614, 0.7944, 0.7473], ["O", 0.9758, 0.4914, 0.9641], ["O", 0.4843, 0.5413, 0.8683], ["O", 0.4515, 0.6936, 0.9167], ["N", 0.1617, 0.8242, 0.6321], ["Ga", 0.7135, 0.0737, 0.7886], ["O", 0.1586, 0.6306, 0.6664], ["O", 0.204, 0.1307, 0.9154], ["N", 0.3027, 0.7895, 0.771], ["O", 0.3291, 0.6691, 0.6249], ["O", 0.138, 0.9799, 0.8641], ["Ga", 0.8244, 0.8282, 0.6462], ["Ga", 0.69, 0.1315, 0.9444], ["Ga", 0.474, 0.0596, 0.7002], ["Ga", 0.7687, 0.8197, 0.809], ["O", 0.077, 0.4026, 0.7267], ["O", 0.5325, 0.973, 0.9627], ["Ga", 0.1025, 0.5182, 0.8322], ["Ga", 0.4733, 0.3409, 0.7122], ["O", 0.4748, 0.5034, 0.6276], ["Ga", 0.8086, 0.619, 0.8876], ["O", 0.4939, 0.9657, 0.6266], ["O", 0.3715, 0.0978, 0.8034], ["O", 0.8573, 0.2007, 0.964], ["N", 0.0424, 0.9485, 0.6844], ["N", 0.643, 0.2706, 0.9569], ["Al", 0.2986, 0.5658, 0.9352], ["O", 0.9196, 0.2712, 0.9132], ["O", 0.8534, 0.6674, 0.9639], ["O", 0.5281, 0.9463, 0.8567], ["O", 0.9498, 0.6032, 0.9076], ["O", 0.8457, 0.2364, 0.7706], ["O", 0.8472, 0.7846, 0.7257], ["O", 0.6477, 0.3666, 0.626], ["Al", 0.8351, 0.5726, 0.8309], ["O", 0.3476, 0.2343, 0.9624], ["O", 0.7493, 0.9689, 0.8178], ["O", 0.0806, 0.8487, 0.8095], ["Al", 0.6861, 0.6659, 0.7104], ["Ga", 0.4962, 0.5449, 0.9061], ["O", 0.1238, 0.8377, 0.9537], ["Al", 0.9589, 0.94, 0.8733], ["O", 0.8607, 0.5223, 0.6692], ["Al", 0.0109, 0.6345, 0.6468], ["O", 0.5536, 0.4952, 0.9626], ["O", 0.0941, 0.7188, 0.7152], ["Ga", 0.5078, 0.2314, 0.6502], ["N", 0.3212, 0.1734, 0.6353], ["Al", 0.0848, 0.968, 0.9345], ["Ga", 0.2417, 0.4605, 0.71], ["O", 0.0172, 0.6255, 0.8412], ["Ga", 0.4512, 0.4865, 0.7579], ["O", 0.666, 0.813, 0.6252], ["Al", 0.5904, 0.8702, 0.6953], ["O", 0.5096, 0.9324, 0.7188], ["Ga", 0.0373, 0.8542, 0.7177], ["N", 0.5728, 0.3771, 0.6784], ["N", 0.6078, 0.1549, 0.6698], ["O", 0.0654, 0.0602, 0.962], ["Ga", 0.5231, 0.3242, 0.9427], ["O", 0.4146, 0.1588, 0.7196], ["Ga", 0.9927, 0.6454, 0.9447], ["Ga", 0.7176, 0.2919, 0.8445], ["N", 0.105, 0.4715, 0.7949], ["Ga", 0.5242, 0.376, 0.8662], ["Ga", 0.2488, 0.7366, 0.6976], ["Al", 0.2213, 0.2539, 0.9426], ["O", 0.8866, 0.0716, 0.7273], ["Ga", 0.2895, 0.6234, 0.7915], ["Al", 0.4646, 0.0522, 0.8329], ["N", 0.3187, 0.626, 0.832], ["O", 0.5121, 0.3713, 0.9064], ["Ga", 0.3599, 0.781, 0.8546], ["N", 0.789, 0.669, 0.8064], ["Ga", 0.7827, 0.9023, 0.7464], ["Al", 0.7072, 0.0077, 0.8515], ["O", 0.7444, 0.9753, 0.6753], ["O", 0.2154, 0.7549, 0.8787], ["Al", 0.1097, 0.8172, 0.8475]]}, "definitions": "The barrier for holes is the channel's valence edge less the insulator's, and that for electrons is the insulator's conduction edge less the channel's. By our own rule, the glass's valence edge passes over one filled level for every 20 anions, which in oxides usually puts it 0.2 to 0.7 eV under the highest, and with nitrogen can put it further. Its conduction edge passes over up to as many empty levels that are spread over fewer than ten atoms.", "run_times": ["r²SCAN and HSE06 on the channel's crystal (4 atoms): 11 s on 16 vCPUs (Intel Xeon).", "melt, quench and vibrations of the glass with PET-MAD, 6 runs (125 atoms): 2,813 to 3,602 s each on 4 vCPUs (AMD EPYC).", "r²SCAN relaxation of the glass in the DFT code, 6 runs (125 atoms): 126 to 528 s each on 16 vCPUs (AMD EPYC, Intel Xeon).", "levels of the glass in the DFT code, once with HSE06 and twice with dielectric-dependent PBE0, 6 runs (125 atoms): 304 to 1,065 s each on 16 vCPUs (AMD EPYC, Intel Xeon).", "melt and quench of the insulator on the channel with PET-MAD, 10 runs (311 atoms): 1,189 to 2,128 s each on 16 vCPUs (AMD EPYC).", "r²SCAN relaxation of the stack in the DFT code, 10 runs (401 atoms): 389 to 1,259 s each on 16 vCPUs (AMD EPYC, Intel Xeon)."]}